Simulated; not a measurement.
{"formula": "KCaMnBr6", "space_group": "P-31c", "property": "band gap", "method": {"name": "HSE06, without phonons or spin–orbit coupling", "program": "The DFT code, with its own PAW data", "known_error": "We have no test on such magnets, and in our tests on 44 magnetic insulators of 3d metals HSE06 missed the measured gap by 0.7 eV on average."}, "notes": ["HSE06 can hold up moments and open a false gap in a compound that is really a metal, as many with one d electron or a mixed valence are.", "The remaining notes are on the crystal's structure and ground state.", "r²SCAN+U+rVV10 can choose the wrong magnetic order, or give one to a crystal that really has none."], "caution": "The crystal's structure or ground state is in some doubt; see the notes after the results.", "values": {"band_gap_eV": 0.63, "gap_type": null, "least_direct_gap_eV": null, "sizes_of_the_largest_moments_within_atomic_spheres_μB": {"Mn": 4.18, "Br": 0.13}}, "structure": {"cell": {"a": 7.124, "c": 13.462}, "sites": [["K", "2b", 0, 0, 0], ["Ca", "2c", "1/3", "2/3", 0.25], ["Mn", "2d", "2/3", "1/3", 0.25], ["Br", "12i", 0.0294, 0.3861, 0.6354]], "relaxed_in": "r²SCAN+U+rVV10 (U = 1.7 eV on Mn)", "starting_structure": "a calculated one from the Alexandria database"}, "ground_state": {"method": "r²SCAN+U+rVV10", "program": "dft", "energy_above_hull_meV_per_atom": 90, "band_gap_eV": 0.0, "magnetic_order": "ferromagnetic", "kind_of_order_is_decided_in_this_method": false}, "notes_on_the_results": {"notes": ["By itself the majority spin has a gap of 0.63 eV, and the minority spin one of 4.52.", "The band edges were sought over the whole zone, but the least direct gap wasn't.", "HSE06's state is the lowest that the DFT code found in a search among other orbitals, spin states and valences, in the ground state's cell and magnetic order.", "It lies 16 meV per atom below the state that HSE06 reaches without a search, which has no gap.", "Its electrons have less symmetry than the structure, which wasn't relaxed in that state.", "A distortion would probably widen the gap.", "The DFT code warns that a still lower state of the electrons may exist.", "The search can miss a lower state, and doesn't try orders of the charges or orbitals that need a larger cell.", "The gap is from a k-mesh of 32 points, and changes by under 1% on one of 108.", "The structure was relaxed as a metal's, since r²SCAN+U+rVV10 leaves it no gap.", "The remaining notes are on the crystal's structure and ground state.", "The magnetic order is undecided, since the lowest states are too close to rank with confidence.", "The Mn ions lie on a symmetry axis and, by a rough count from the net moment, may have their d level partly filled. Uniform strains that split it led to no clearly lower state, but no run started from a Jahn–Teller distortion that alternates from ion to ion. So r²SCAN+U+rVV10 could have missed a gap that needs such a distortion, or an order of the orbitals or charges.", "The crystal comes out as a metal with its U, which suits insulators: a U favours moments, and an order of charges or orbitals that would open a gap can be missed."]}, "run_times": {"this_property": ["HSE06 single point (18 atoms, 32 k-points, spin-polarised): 18 s on 16 vCPUs (Intel Xeon).", "HSE06 search for a lower state of the electrons (18 atoms, 32 k-points, spin-polarised): 15 min on 16 vCPUs (Intel Xeon).", "HSE06 single point with a search for the band edges (18 atoms, 32 k-points, spin-polarised): 50 s on 16 vCPUs (Intel Xeon).", "HSE06 single point with a search for the band edges, on a denser k-mesh (18 atoms, 108 k-points, spin-polarised): 2.0 min on 16 vCPUs (Intel Xeon).", "Together these used 4.7 vCPU-hours."]}}